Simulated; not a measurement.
{"formula": "La6PdZn5", "space_group": "Cmmm", "property": "optical response and colour of a metal", "method": {"name": "r²SCAN", "program": "dft", "known_error": "In our tests on 21 metals, its reflectance near 633 nm missed the measured one by 4 percentage points in the median, but by 19 to 28 in copper, TiN and AuAl₂, and in an earlier test by 38 in VN."}, "notes": ["The spectrum is that of independent particles, without local fields or spin–orbit coupling. The free electrons' damping isn't calculated, but taken as 0.1 eV. The transitions between bands are smeared by 0.1 eV, and their lifetimes, which would smooth peaks and dips, are left out.", "A reflectance is a flat surface's at normal incidence, and the colour is that of its mirror reflection in daylight. They and ε are means over polarisations. The film is free-standing and has that mean ε, and the sunlight is AM1.5G. The sphere is far smaller than the wavelength, and a value for a range is a mean over photon energy. The dip is the lowest clear local minimum from 390 to 750 nm, and its place is only rough.", "r²SCAN misplaces the f levels of La, so the transitions from or to them are unreliable.", "The lowest plasmon is taken as the first energy at which ε₁ rises through zero with an ε₂ under 2, or under 5 if that zero is sharp. The strongest peak of energy loss can lie far higher. Over 8 eV ε₁ often grazes zero, so the plasmon can be many eV wide, and another zero could have counted. Its energy hasn't been tested against measurement."], "values": {"unscreened_plasma_energy_of_free_electrons_eV": 2.99, "least_unscreened_plasma_energy_over_polarisations_eV": 2.91, "polarisation_of_plasmon_and_onset": "none, as they are those of the mean ε", "lowest_plasmon_eV": 11.64, "interband_onset_eV": null, "reflectance_percent": {"450 nm": 59, "550 nm": 59, "633 nm": 57, "650 nm": 57}, "permittivity_at_633_nm": {"ε1": -3.8, "ε2": 20}, "dip_in_reflectance": {"wavelength_nm": 650, "reflectance_percent": 57}, "interband_ε2": {"0.5 eV": 82, "0.75 eV": 41, "1 eV": 29, "1.25 eV": 28, "1.5 eV": 25, "2 eV": 20, "3 eV": 8.4, "5 eV": 7.7}, "plasmonic_quality_−ε1/ε2_at_633_nm": 0.19, "colour_CIELAB": {"L*": 82, "a*": -3, "b*": 1, "C*": 3}, "sunlight_absorbed_by_an_opaque_piece_percent": 38, "daylight_through_a_10_nm_film_percent": 23, "width_of_hyperbolic_range_eV": 0.0, "absorption_of_a_small_sphere_in_water_um2_per_um3": {"400 to 700 nm": 21, "700 to 1350 nm": 5.5}, "mean_interband_ε2_from_800_to_2500_nm": 37}, "structure": {"cell": {"a": 5.298, "b": 15.905, "c": 7.452}, "sites": [["La", "4k", 0, 0, 0.2452], ["La", "8n", 0, 0.3372, 0.2493], ["Pd", "2b", 0.5, 0, 0], ["Zn", "2c", 0.5, 0, 0.5], ["Zn", "4i", 0, 0.1759, 0], ["Zn", "4j", 0, 0.1716, 0.5]], "relaxed_in": "r²SCAN", "starting_structure": "a calculated one from the Alexandria database"}, "ground_state": {"method": "r²SCAN", "program": "dft", "energy_above_hull_meV_per_atom": 18, "magnetic_order": "none"}, "notes_on_the_results": {"notes": ["The free electrons' plasma energy is 2.99 eV (3.1 along a, 2.9 along b and 2.9 along c). With the transitions between bands, the lowest plasmon lies at 11.64 eV, where the mean ε₁ rises through zero and ε₂, with the free electrons' part, is 0.38.", "The mean ε₂ of the transitions between bands is already over 1 at 0.3 eV, the lowest energy that is looked at, so no onset is given. A clear window, in which it stays under 1 just above the plasmon, is looked for only where the plasmon lies under 5 eV.", "The absorption of a small sphere of it in water has no strong, clear peak between 0.5 and 5 eV, but rises to 62 μm² per μm³ by 5 eV. The sphere's plasmon needs ε₁ near −3.5 and a small ε₂."]}, "run_times": {"this_property": ["r²SCAN single point with independent-particle optics (12 atoms, 192 k-points, 96-point k-mesh for the optics, 238 bands, k·p interpolation between the k-points): 3.9 min on 4 vCPUs (AMD EPYC)."]}}